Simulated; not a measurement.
{"formula": "Rb3UPu2S6", "space_group": "C2/m", "property": "a calculation that gave no result", "of": {"calculation": "an absorption spectrum", "settings": {"gap": "HSE06", "wavelength": 589, "thickness": 500}}, "method": {"name": "an absorption spectrum, for the crystal as relaxed in r²SCAN+rVV10", "program": "dft"}, "notes": ["The remaining notes are on the crystal's structure and ground state.", "A partly filled 5f shell has several states in r²SCAN, and a calculation can end in one that is up to 0.1 eV per atom above the lowest, with another gap and another ranking of the magnetic orders.", "The ground state's moments on uranium and plutonium are the spins alone, without the orbital moments that spin–orbit coupling brings. The real moments on uranium and plutonium, and their order, may be quite different, or they may vanish.", "r²SCAN+rVV10 can choose the wrong magnetic order, or give one to a crystal that really has none."], "caution": "The crystal's structure or ground state is in some doubt; see the notes after the results.", "structure": {"cell": {"a": 7.209, "b": 12.461, "c": 7.969, "beta": 107.7}, "sites": [["Rb", "2a", 0, 0, 0], ["Rb", "4g", 0, 0.3327, 0], ["U", "2d", 0, 0.5, 0.5], ["Pu", "4h", 0, 0.1665, 0.5], ["S", "4i", 0.2339, 0, 0.6958], ["S", "8j", 0.2302, 0.3351, 0.6965]], "relaxed_in": "r²SCAN+rVV10", "starting_structure": "a calculated one from the Alexandria database"}, "ground_state": {"method": "r²SCAN+rVV10", "program": "dft", "energy_above_hull_meV_per_atom": 0, "magnetic_order": "ferromagnetic", "kind_of_order_is_decided_in_this_method": false}, "notes_on_the_results": {"notes": ["The electrons settled in another state when the spectrum was calculated.", "The remaining notes are on the crystal's structure and ground state.", "The magnetic order is undecided, since the states that were compared may fill their orbitals differently.", "In r²SCAN+rVV10, a gap as narrow as this crystal's is often half the real one, or less."]}, "run_times": {"this_calculation": ["r²SCAN+rVV10 single point with independent-particle optics, 2 runs (12 atoms, 180 k-points, spin-polarised): 26 min (1 k-point for the optics, 52 empty bands) and 28 min (97 empty bands, k·p interpolation between the k-points) on 16 vCPUs (Intel Xeon)."]}}